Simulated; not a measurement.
{"material": "Au(111) on PdSi(011) (MnP structure)", "family": "metal films on silicides and a germanide", "design": {"metal": "Au(111)", "substrate": "PdSi(011)"}, "interface": "Au(111) on PdSi(011) (MnP structure)", "metal_structure": "fcc", "model": "A clean film on a clean face, at 0 K. It is strained to a common cell with at least six of its atoms to a layer, and never to a smaller one or a multiple of that, even where the two lattices match, so it usually meets the face at many different sites. The work of adhesion is the work to part them, or twice the metal's surface energy if that is less. The contact angle follows from it by the Young–Dupré equation.", "method": "r²SCAN+rVV10 with PAW at 450 eV, in the DFT code. The learned potential PET-MAD searched for the face's reconstruction and the film's placing, and DFT relaxed the lowest that it found, with the ceramic's lower half held and the film's outer layers rigid. There is no dipole correction. Each material's crystal and surface energy, and an insulator's band edges, were calculated once beforehand, and aren't among this design's timed runs.", "check_against_measurements": {"summary": "No measurement of wetting was found for these crystals, so the values are unchecked. On insulating oxides and halides, the same method's changes were 0.73 J/m² off, against 0.84 for predicting none.", "properties": {}}, "work_of_adhesion_J_per_m2": 2.42, "work_to_part_J_per_m2": 2.42, "work_to_part_before_sides_relax_J_per_m2": 2.57, "work_to_part_by_PET_MAD_J_per_m2": 1.72, "given_back_as_sides_relax_J_per_m2": {"film": 0.11, "ceramic": 0.03}, "contact_angle_degrees": 12, "metal_surface_energy_J_per_m2": 1.22, "ceramic_surface_energy_mean_of_both_faces_J_per_m2": 1.44, "first_layer_above_highest_ceramic_atom_angstrom": 1.81, "first_layer_to_nearest_ceramic_atom": {"Au–Si": {"least_angstrom": 2.38, "mean_angstrom": 2.59, "film_atoms": 16, "film_atoms_near_the_least": 14, "near_means_within_angstrom": 0.35}, "Au–Pd": {"least_angstrom": 2.88, "mean_angstrom": 3.07, "film_atoms": 16, "film_atoms_near_the_least": 13, "near_means_within_angstrom": 0.35}}, "in_the_top_angstrom_of_a_cell_of_the_bare_face": "2 Si and 2 Pd", "area_angstrom2": 117.5, "film_principal_strains": [0.0488, -0.0383], "angle_as_laid_between_film_shortest_in_plane_bond_and_face_shortest_repeat_degrees": 0.0, "k_mesh": [5, 1, 1], "crystals": ["PdSi is indexed in Pnma, with a = 5.577 Å, b = 3.423 Å, c = 6.132 Å, as DFT relaxed it. It started from the Crystallography Open Database's entry 1527349, which PET-MAD relaxed first."], "structure_relaxed_by_PET_MAD": {"cell_angstrom": [[5.577, 0.0, 0.0], [0.0, 21.068, 0.0], [0.0, 0.0, 27.788]], "elements": ["Si", "Si", "Si", "Si", "Si", "Si", "Pd", "Pd", "Pd", "Pd", "Pd", "Pd", "Pd", "Pd", "Pd", "Pd", "Pd", "Pd", "Si", "Si", "Si", "Si", "Si", "Si", "Si", "Si", "Si", "Si", "Si", "Si", "Pd", "Pd", "Pd", "Pd", "Pd", "Pd", "Pd", "Pd", "Pd", "Pd", "Pd", "Pd", "Si", "Si", "Si", "Si", "Si", "Si", "Si", "Si", "Si", "Si", "Si", "Si", "Pd", "Pd", "Pd", "Pd", "Pd", "Pd", "Pd", "Pd", "Pd", "Pd", "Pd", "Pd", "Si", "Si", "Si", "Si", "Si", "Si", "Au", "Au", "Au", "Au", "Au", "Au", "Au", "Au", "Au", "Au", "Au", "Au", "Au", "Au", "Au", "Au", "Au", "Au", "Au", "Au", "Au", "Au", "Au", "Au", "Au", "Au", "Au", "Au", "Au", "Au", "Au", "Au", "Au", "Au", "Au", "Au", "Au", "Au", "Au", "Au", "Au", "Au", "Au", "Au", "Au", "Au", "Au", "Au", "Au", "Au", "Au", "Au", "Au", "Au", "Au", "Au", "Au", "Au", "Au", "Au", "Au", "Au", "Au", "Au"], "positions_angstrom": [[4.635, 6.199, 5.5], [4.635, 13.222, 5.5], [4.635, 20.245, 5.5], [3.731, 2.688, 5.5], [3.731, 9.711, 5.5], [3.731, 16.734, 5.5], [5.573, 1.294, 6.296], [5.573, 8.316, 6.296], [5.573, 15.339, 6.296], [2.793, 4.805, 6.297], [2.793, 11.828, 6.297], [2.793, 18.851, 6.297], [5.515, 4.104, 6.508], [5.515, 11.127, 6.508], [5.515, 18.15, 6.508], [2.851, 0.593, 6.507], [2.851, 7.616, 6.507], [2.851, 14.638, 6.507], [0.992, 6.2, 7.184], [0.992, 13.223, 7.184], [0.992, 20.246, 7.184], [1.798, 2.689, 7.184], [1.798, 9.712, 7.184], [1.798, 16.735, 7.184], [4.572, 0.63, 8.362], [4.572, 7.652, 8.362], [4.572, 14.675, 8.362], [3.793, 4.141, 8.362], [3.793, 11.164, 8.362], [3.793, 18.186, 8.362], [0.02, 2.733, 9.105], [0.02, 9.756, 9.105], [0.02, 16.779, 9.105], [2.768, 6.244, 9.105], [2.768, 13.267, 9.105], [2.768, 20.29, 9.105], [5.568, 5.628, 9.438], [5.566, 12.642, 9.421], [5.561, 19.668, 9.463], [2.805, 2.106, 9.426], [2.808, 9.129, 9.461], [2.799, 16.161, 9.432], [1.007, 0.694, 10.208], [1.014, 7.707, 10.249], [0.988, 14.741, 10.218], [1.799, 4.204, 10.209], [1.785, 11.223, 10.193], [1.784, 18.245, 10.243], [4.597, 2.23, 11.327], [4.634, 9.234, 11.358], [4.599, 16.291, 11.35], [3.778, 5.756, 11.35], [3.798, 12.774, 11.312], [3.755, 19.779, 11.358], [0.068, 4.346, 12.043], [0.076, 11.36, 12.064], [0.045, 18.365, 12.105], [2.736, 0.825, 12.07], [2.758, 7.83, 12.123], [2.729, 14.889, 12.032], [-0.002, 0.123, 12.29], [0.006, 7.169, 12.372], [-0.013, 14.184, 12.339], [2.816, 3.656, 12.307], [2.821, 10.65, 12.259], [2.785, 17.702, 12.364], [0.923, 2.278, 13.065], [1.003, 9.313, 13.184], [0.941, 16.303, 13.21], [1.83, 5.741, 13.168], [1.914, 12.804, 13.023], [1.832, 19.84, 13.185], [5.773, 20.353, 15.057], [4.43, 38.872, 14.837], [5.676, 25.923, 14.979], [5.418, 23.092, 15.162], [8.637, 20.469, 15.172], [7.249, 38.923, 15.103], [5.397, 31.197, 15.128], [4.109, 28.581, 14.903], [8.534, 25.946, 15.125], [8.289, 23.193, 14.797], [5.522, 36.245, 15.137], [4.054, 33.701, 14.448], [8.252, 31.157, 15.084], [6.892, 28.551, 15.036], [8.373, 36.292, 14.962], [6.821, 33.727, 15.294], [7.157, 21.582, 17.485], [5.701, 39.937, 17.502], [7.077, 26.846, 17.499], [5.783, 24.257, 17.598], [4.378, 21.546, 17.474], [8.497, 39.936, 17.549], [6.974, 32.05, 17.584], [5.602, 29.44, 17.51], [4.298, 26.832, 17.487], [8.57, 24.162, 17.453], [7.051, 37.318, 17.504], [5.586, 34.708, 17.568], [4.172, 32.104, 17.484], [8.406, 29.432, 17.474], [4.253, 37.344, 17.48], [8.417, 34.716, 17.481], [8.479, 22.484, 19.921], [7.085, 19.85, 19.921], [8.479, 27.751, 19.921], [7.085, 25.117, 19.921], [5.691, 22.484, 19.921], [4.297, 19.85, 19.921], [8.479, 33.018, 19.921], [7.085, 30.384, 19.921], [5.691, 27.751, 19.921], [4.297, 25.117, 19.921], [8.479, 38.285, 19.921], [7.085, 35.651, 19.921], [5.691, 33.018, 19.921], [4.297, 30.384, 19.921], [5.691, 38.285, 19.921], [4.297, 35.651, 19.921], [5.691, 20.728, 22.288], [4.297, 39.163, 22.288], [5.691, 25.995, 22.288], [4.297, 23.362, 22.288], [8.479, 20.728, 22.288], [7.085, 39.163, 22.288], [5.691, 31.262, 22.288], [4.297, 28.629, 22.288], [8.479, 25.995, 22.288], [7.085, 23.362, 22.288], [5.691, 36.529, 22.288], [4.297, 33.896, 22.288], [8.479, 31.262, 22.288], [7.085, 28.629, 22.288], [8.479, 36.529, 22.288], [7.085, 33.896, 22.288]]}, "structure_relaxed_by_DFT": {"cell_angstrom": [[5.577, 0.0, 0.0], [0.0, 21.068, 0.0], [0.0, 0.0, 27.788]], "elements": ["Si", "Si", "Si", "Si", "Si", "Si", "Pd", "Pd", "Pd", "Pd", "Pd", "Pd", "Pd", "Pd", "Pd", "Pd", "Pd", "Pd", "Si", "Si", "Si", "Si", "Si", "Si", "Si", "Si", "Si", "Si", "Si", "Si", "Pd", "Pd", "Pd", "Pd", "Pd", "Pd", "Pd", "Pd", "Pd", "Pd", "Pd", "Pd", "Si", "Si", "Si", "Si", "Si", "Si", "Si", "Si", "Si", "Si", "Si", "Si", "Pd", "Pd", "Pd", "Pd", "Pd", "Pd", "Pd", "Pd", "Pd", "Pd", "Pd", "Pd", "Si", "Si", "Si", "Si", "Si", "Si", "Au", "Au", "Au", "Au", "Au", "Au", "Au", "Au", "Au", "Au", "Au", "Au", "Au", "Au", "Au", "Au", "Au", "Au", "Au", "Au", "Au", "Au", "Au", "Au", "Au", "Au", "Au", "Au", "Au", "Au", "Au", "Au", "Au", "Au", "Au", "Au", "Au", "Au", "Au", "Au", "Au", "Au", "Au", "Au", "Au", "Au", "Au", "Au", "Au", "Au", "Au", "Au", "Au", "Au", "Au", "Au", "Au", "Au", "Au", "Au", "Au", "Au", "Au", "Au"], "positions_angstrom": [[4.635, 6.199, 5.5], [4.635, 13.222, 5.5], [4.635, 20.245, 5.5], [3.731, 2.688, 5.5], [3.731, 9.711, 5.5], [3.731, 16.734, 5.5], [5.573, 1.294, 6.296], [5.573, 8.316, 6.296], [5.573, 15.339, 6.296], [2.793, 4.805, 6.297], [2.793, 11.828, 6.297], [2.793, 18.851, 6.297], [5.515, 4.104, 6.508], [5.515, 11.127, 6.508], [5.515, 18.15, 6.508], [2.851, 0.593, 6.507], [2.851, 7.616, 6.507], [2.851, 14.638, 6.507], [0.992, 6.2, 7.184], [0.992, 13.223, 7.184], [0.992, 20.246, 7.184], [1.798, 2.689, 7.184], [1.798, 9.712, 7.184], [1.798, 16.735, 7.184], [4.572, 0.63, 8.362], [4.572, 7.652, 8.362], [4.572, 14.675, 8.362], [3.793, 4.141, 8.362], [3.793, 11.164, 8.362], [3.793, 18.186, 8.362], [0.02, 2.733, 9.105], [0.02, 9.756, 9.105], [0.02, 16.779, 9.105], [2.768, 6.244, 9.105], [2.768, 13.267, 9.105], [2.768, 20.29, 9.105], [5.561, 5.632, 9.414], [5.56, 12.645, 9.411], [5.557, 19.667, 9.429], [2.809, 2.108, 9.41], [2.812, 9.133, 9.434], [2.805, 16.167, 9.412], [1.021, 0.684, 10.215], [1.03, 7.708, 10.232], [1.001, 14.738, 10.224], [1.785, 4.2, 10.212], [1.767, 11.218, 10.207], [1.769, 18.242, 10.234], [4.578, 2.245, 11.336], [4.626, 9.257, 11.366], [4.603, 16.302, 11.367], [3.778, 5.766, 11.367], [3.822, 12.788, 11.317], [3.772, 19.796, 11.364], [0.066, 4.357, 12.055], [0.078, 11.369, 12.113], [0.055, 18.379, 12.121], [2.735, 0.828, 12.099], [2.76, 7.844, 12.138], [2.73, 14.903, 12.036], [-0.026, 0.147, 12.291], [-0.001, 7.182, 12.331], [-0.027, 14.201, 12.342], [2.827, 3.668, 12.307], [2.844, 10.675, 12.261], [2.808, 17.718, 12.333], [0.926, 2.288, 13.026], [1.012, 9.313, 13.14], [0.964, 16.309, 13.181], [1.827, 5.754, 13.152], [1.927, 12.825, 12.987], [1.825, 19.843, 13.14], [5.903, 20.425, 15.079], [4.447, 38.945, 14.806], [5.765, 25.898, 14.992], [5.23, 23.123, 15.04], [8.756, 20.48, 15.062], [7.259, 38.959, 15.057], [5.26, 31.174, 15.013], [4.061, 28.575, 14.843], [8.614, 25.942, 15.073], [8.098, 23.197, 14.882], [5.464, 36.29, 15.103], [3.876, 33.756, 14.645], [8.12, 31.149, 15.064], [6.841, 28.54, 14.998], [8.308, 36.35, 14.945], [6.615, 33.705, 15.19], [7.225, 21.617, 17.378], [5.704, 39.943, 17.428], [7.097, 26.857, 17.407], [5.848, 24.258, 17.461], [4.438, 21.563, 17.384], [8.504, 39.976, 17.446], [6.908, 32.06, 17.482], [5.575, 29.458, 17.402], [4.316, 26.85, 17.412], [8.643, 24.188, 17.416], [7.018, 37.322, 17.41], [5.515, 34.716, 17.496], [4.112, 32.126, 17.384], [8.387, 29.452, 17.394], [4.214, 37.368, 17.401], [8.345, 34.717, 17.341], [8.461, 22.496, 19.776], [7.067, 19.862, 19.776], [8.461, 27.763, 19.776], [7.067, 25.13, 19.776], [5.673, 22.496, 19.776], [4.278, 19.862, 19.776], [8.461, 33.03, 19.776], [7.067, 30.397, 19.776], [5.673, 27.763, 19.776], [4.278, 25.13, 19.776], [8.461, 38.297, 19.776], [7.067, 35.664, 19.776], [5.673, 33.03, 19.776], [4.278, 30.397, 19.776], [5.673, 38.297, 19.776], [4.278, 35.664, 19.776], [5.673, 20.74, 22.144], [4.278, 39.175, 22.144], [5.673, 26.007, 22.144], [4.278, 23.374, 22.144], [8.461, 20.74, 22.144], [7.067, 39.175, 22.144], [5.673, 31.274, 22.144], [4.278, 28.641, 22.144], [8.461, 26.007, 22.144], [7.067, 23.374, 22.144], [5.673, 36.542, 22.144], [4.278, 33.908, 22.144], [8.461, 31.274, 22.144], [7.067, 28.641, 22.144], [8.461, 36.542, 22.144], [7.067, 33.908, 22.144]]}, "run_times": ["search of a film's placings with PET-MAD (136 atoms): 160 s on 16 vCPUs (AMD EPYC).", "r²SCAN+rVV10 relaxation of a slab, 5 runs (64 to 136 atoms): 55 to 308 s each on 16 vCPUs (AMD EPYC)."]}